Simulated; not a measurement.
{"material": "amorphous La₀.₉Si₀.₁O₁.₅₅ on GaAs", "family": "amorphous insulators on silicon, germanium and other cubic channels", "design": {"channel": "GaAs", "host": "La", "guest": "Si", "share": 0.1, "nitrogen": 0}, "what": "one cell of amorphous La₀.₉Si₀.₁O₁.₅₅", "formula": "La34O59Si4", "method": "Quenched from the melt with the learned potential PET-MAD, which also gave the vibrations, and relaxed with its cell in r²SCAN (our DFT code). The gap with vibrations is from one snapshot, so its difference from the gap at rest is noisy. A gap is at Γ. It passes over one filled level for every 20 anions, and up to as many empty ones that are spread over fewer than ten atoms. The optical permittivity is from r²SCAN in VASP.", "check_against_measurements": {"summary": "This method failed its check, against internal photoemission from one group on 12 channels and photoemission from seven groups on silicon. Between channels, a change in the insulator's conduction edge over the channel's valence edge was 0.68 eV off (root mean square), where 0.5 was allowed and predicting no change gives 0.70. A change of insulator was 0.69 eV off for electrons, against 0.64, and 0.87 for holes, against 0.92. Without silica, both were about twice as far off as predicting no change. Against internal photoemission, the conduction edges of insulators other than silica lay 0.5 eV too low on silicon, on average, and 0.5 eV too high on germanium. Barriers for holes were 0.7 eV too high on average, and Al₂O₃'s and HfO₂'s on silicon 0.9 to 2.3 eV too high. Nine of the alloy channels weren't compared, SiGe among them. The channel's gap, which the barrier for electrons subtracts, is unchecked, as are the density, the permittivity and the bonds.", "properties": {}}, "caveats": ["By our own rule, a cell is partly crystallised if its cations' strongest Bragg peak is over half a perfect crystal's. Glassy ones have 0.15 to 0.4 of it, and some lie between.", "The hybrid's gaps of these glasses can miss those of real films by about 2 eV either way. Silica's is 9.9 eV against a measured 8.9 (Afanas'ev and Stesmans, 2000)."], "quench_ps": 14.1, "partly_crystallised": false, "density_g_cm3": 5.908, "optical_permittivity_zz": 4.108, "gap_ev": {"r2scan": 3.905, "hse06": 4.933, "dielectric_dependent_pbe0": 5.613, "dielectric_dependent_pbe0_with_vibrations": 5.348}, "cations": {"La": {"anions_around": 6.529, "median_bond_angstrom": 2.468}, "Si": {"anions_around": 4.0, "median_bond_angstrom": 1.627}}, "largest_force_left_ev_angstrom": 0.017, "structure_from_learned_potential": {"lattice_angstrom": [[11.713, 0.0, 0.0], [0.0, 11.713, 0.0], [0.0, 0.0, 11.713]], "sites_fractional": [["O", 0.9982, 0.5312, 0.8498], ["La", 0.9735, 0.1033, 0.8757], ["La", 0.2304, 0.2116, 0.2911], ["La", 0.9635, 0.7252, 0.8969], ["O", 0.3026, 0.555, 0.3443], ["O", 0.0317, 0.6024, 0.3489], ["O", 0.7181, 0.1117, 0.9043], ["La", 0.7047, 0.1496, 0.7003], ["O", 0.1724, 0.7677, 0.5668], ["La", 0.1897, 0.5485, 0.7477], ["O", 0.0388, 0.5395, 0.6033], ["Si", 0.7318, 0.4545, 0.1904], ["La", 0.6409, 0.7958, 0.715], ["O", 0.6612, 0.5685, 0.2261], ["O", 0.7433, 0.4709, 0.5555], ["O", 0.2077, 0.2801, 0.4966], ["O", 0.9696, 0.922, 0.9591], ["La", 0.5606, 0.4832, 0.7407], ["O", 0.679, 0.6223, 0.8054], ["O", 0.6479, 0.1074, 0.3584], ["O", 0.577, 0.2261, 0.5638], ["La", 0.8807, 0.6762, 0.2137], ["O", 0.8037, 0.7333, 0.0301], ["La", 0.9859, 0.7164, 0.5058], ["O", 0.1638, 0.7312, 0.8313], ["La", 0.3217, 0.7106, 0.9663], ["La", 0.183, 0.6778, 0.2283], ["O", 0.8381, 0.4508, 0.2861], ["O", 0.0938, 0.0766, 0.3454], ["La", 0.5214, 0.019, 0.9021], ["O", 0.8943, 0.0346, 0.7087], ["O", 0.0717, 0.3953, 0.2352], ["O", 0.8667, 0.8043, 0.6925], ["O", 0.9394, 0.2841, 0.0114], ["La", 0.2194, 0.2268, 0.7249], ["La", 0.7231, 0.3079, 0.971], ["Si", 0.9537, 0.3671, 0.2998], ["O", 0.6588, 0.3377, 0.1923], ["O", 0.4024, 0.1691, 0.3989], ["La", 0.4415, 0.4989, 0.2237], ["O", 0.909, 0.2479, 0.241], ["O", 0.2969, 0.5159, 0.5823], ["O", 0.3143, 0.7953, 0.3438], ["La", 0.5117, 0.163, 0.2113], ["La", 0.3743, 0.3735, 0.9555], ["La", 0.2583, 0.0359, 0.0231], ["La", 0.0719, 0.4558, 0.0186], ["O", 0.8845, 0.0877, 0.0959], ["O", 0.9425, 0.9331, 0.5141], ["La", 0.1458, 0.4679, 0.4508], ["O", 0.8493, 0.8789, 0.2086], ["O", 0.5788, 0.9927, 0.1161], ["O", 0.7914, 0.4819, 0.0697], ["O", 0.5643, 0.8645, 0.3819], ["O", 0.5684, 0.4351, 0.9494], ["La", 0.2298, 0.9015, 0.7271], ["La", 0.7616, 0.9336, 0.0339], ["Si", 0.8631, 0.9274, 0.6277], ["O", 0.6181, 0.8363, 0.906], ["O", 0.3514, 0.9083, 0.893], ["O", 0.5522, 0.007, 0.7108], ["O", 0.2656, 0.5346, 0.0696], ["O", 0.1649, 0.0774, 0.849], ["La", 0.7049, 0.2925, 0.4284], ["La", 0.6367, 0.6387, 0.9949], ["La", 0.8944, 0.4134, 0.6761], ["Si", 0.9595, 0.1993, 0.1197], ["O", 0.9695, 0.3474, 0.4338], ["O", 0.4076, 0.1652, 0.9819], ["O", 0.4661, 0.6907, 0.1142], ["O", 0.0309, 0.6499, 0.082], ["O", 0.7311, 0.9464, 0.5832], ["O", 0.8062, 0.7278, 0.4036], ["O", 0.0669, 0.8235, 0.3203], ["O", 0.5365, 0.436, 0.4038], ["O", 0.8244, 0.2246, 0.5646], ["La", 0.0095, 0.1534, 0.5279], ["La", 0.4102, 0.3356, 0.5253], ["La", 0.0348, 0.9481, 0.1785], ["La", 0.7506, 0.9303, 0.3722], ["O", 0.3909, 0.5722, 0.8396], ["O", 0.3379, 0.0511, 0.2101], ["O", 0.0243, 0.2541, 0.7103], ["O", 0.5456, 0.6565, 0.6], ["O", 0.0938, 0.1575, 0.1151], ["O", 0.2232, 0.848, 0.1062], ["La", 0.4484, 0.8628, 0.2177], ["La", 0.3628, 0.6955, 0.5097], ["O", 0.3667, 0.8951, 0.5736], ["La", 0.1976, 0.9304, 0.4377], ["O", 0.1691, 0.0513, 0.6073], ["La", 0.6596, 0.5998, 0.4459], ["La", 0.5039, 0.0295, 0.511], ["O", 0.4026, 0.3257, 0.7336], ["O", 0.3786, 0.3195, 0.1796], ["O", 0.1952, 0.3765, 0.8719], ["O", 0.7314, 0.3411, 0.7824]]}, "structure_after_r2scan": {"lattice_angstrom": [[11.861, 0.118, -0.115], [0.118, 11.55, 0.151], [-0.115, 0.151, 11.862]], "sites_fractional": [["O", 0.999, 0.5368, 0.8491], ["La", 0.978, 0.1032, 0.8686], ["La", 0.234, 0.2136, 0.2933], ["La", 0.9602, 0.73, 0.8987], ["O", 0.2967, 0.5349, 0.3453], ["O", 0.0323, 0.6056, 0.3483], ["O", 0.7069, 0.1156, 0.9068], ["La", 0.7026, 0.1532, 0.7031], ["O", 0.1796, 0.7622, 0.5731], ["La", 0.182, 0.5579, 0.7448], ["O", 0.0337, 0.5403, 0.6007], ["Si", 0.7291, 0.455, 0.1927], ["La", 0.6366, 0.7969, 0.7175], ["O", 0.6633, 0.5724, 0.2301], ["O", 0.7498, 0.4773, 0.5464], ["O", 0.2128, 0.276, 0.4997], ["O", 0.9668, 0.9233, 0.9533], ["La", 0.5491, 0.4858, 0.7455], ["O", 0.6718, 0.6214, 0.81], ["O", 0.6491, 0.1094, 0.3599], ["O", 0.5782, 0.2271, 0.5626], ["La", 0.88, 0.6715, 0.213], ["O", 0.8033, 0.7356, 0.0319], ["La", 0.9902, 0.7237, 0.501], ["O", 0.1594, 0.7376, 0.834], ["La", 0.3169, 0.7102, 0.9698], ["La", 0.1824, 0.6725, 0.2314], ["O", 0.8393, 0.4463, 0.2833], ["O", 0.1009, 0.0779, 0.3462], ["La", 0.519, 0.0208, 0.9032], ["O", 0.8867, 0.0311, 0.7086], ["O", 0.0691, 0.3981, 0.2293], ["O", 0.8623, 0.7999, 0.6883], ["O", 0.9431, 0.2905, 0.0002], ["La", 0.2197, 0.2326, 0.7243], ["La", 0.7237, 0.3101, 0.971], ["Si", 0.9551, 0.3609, 0.2909], ["O", 0.6537, 0.3403, 0.1976], ["O", 0.4031, 0.1653, 0.4021], ["La", 0.4428, 0.4966, 0.2283], ["O", 0.9119, 0.2459, 0.2263], ["O", 0.2918, 0.5085, 0.587], ["O", 0.3224, 0.7828, 0.3439], ["La", 0.5132, 0.1598, 0.212], ["La", 0.3734, 0.3734, 0.9584], ["La", 0.2585, 0.0365, 0.0253], ["La", 0.076, 0.4574, 0.0156], ["O", 0.8905, 0.0908, 0.0822], ["O", 0.9283, 0.938, 0.5116], ["La", 0.139, 0.4619, 0.4545], ["O", 0.856, 0.8821, 0.2093], ["O", 0.5827, 0.9876, 0.1204], ["O", 0.783, 0.483, 0.0716], ["O", 0.5729, 0.8521, 0.3808], ["O", 0.5636, 0.4335, 0.9497], ["La", 0.236, 0.9009, 0.7274], ["La", 0.7643, 0.9384, 0.0344], ["Si", 0.8538, 0.9269, 0.6258], ["O", 0.6205, 0.8395, 0.9052], ["O", 0.3522, 0.9083, 0.9002], ["O", 0.5504, 0.0113, 0.7138], ["O", 0.2651, 0.5322, 0.0685], ["O", 0.167, 0.0782, 0.8469], ["La", 0.7037, 0.3002, 0.4316], ["La", 0.6366, 0.6421, 0.996], ["La", 0.8894, 0.4173, 0.677], ["Si", 0.964, 0.2019, 0.1077], ["O", 0.9749, 0.3327, 0.4223], ["O", 0.405, 0.1647, 0.9866], ["O", 0.4646, 0.6867, 0.1142], ["O", 0.0304, 0.6489, 0.0847], ["O", 0.7223, 0.9479, 0.5815], ["O", 0.8108, 0.7281, 0.3998], ["O", 0.0784, 0.8274, 0.3299], ["O", 0.5355, 0.4459, 0.4098], ["O", 0.8233, 0.231, 0.5687], ["La", 0.0065, 0.1481, 0.5292], ["La", 0.41, 0.3353, 0.5252], ["La", 0.0379, 0.9501, 0.185], ["La", 0.7515, 0.9307, 0.3678], ["O", 0.3842, 0.5777, 0.8366], ["O", 0.341, 0.0465, 0.2145], ["O", 0.0259, 0.255, 0.7045], ["O", 0.5433, 0.6556, 0.6045], ["O", 0.0971, 0.1592, 0.1113], ["O", 0.2204, 0.8468, 0.1097], ["La", 0.4516, 0.8574, 0.2199], ["La", 0.3625, 0.6854, 0.5149], ["O", 0.3737, 0.892, 0.5737], ["La", 0.2131, 0.9321, 0.4365], ["O", 0.1651, 0.0434, 0.6061], ["La", 0.6581, 0.6142, 0.4455], ["La", 0.5128, 0.0259, 0.5127], ["O", 0.4057, 0.3205, 0.7334], ["O", 0.3819, 0.3179, 0.181], ["O", 0.1978, 0.3784, 0.8683], ["O", 0.7312, 0.3431, 0.7842]]}, "run_times": ["r²SCAN and HSE06 on the channel's crystal in our DFT code (8 atoms): 46 s on 16 vCPUs (Intel Xeon).", "melt, quench and vibrations of the glass with PET-MAD, 6 runs (97 atoms): 786 to 857 s each on 4 vCPUs (Intel Xeon).", "r²SCAN relaxation of the glass in our DFT code, 6 runs (97 atoms): 129 to 767 s each on 16 vCPUs (AMD EPYC, Intel Xeon).", "levels of the glass in our DFT code, once with HSE06 and twice with dielectric-dependent PBE0, 6 runs (97 atoms): 252 to 488 s each on 16 vCPUs (AMD EPYC, Intel Xeon).", "melt and quench of the insulator on the channel with PET-MAD, 10 runs (220 atoms): 1,036 to 1,481 s each on 16 vCPUs (AMD EPYC).", "r²SCAN relaxation of the stack in our DFT code, 10 runs (220 atoms): 282 to 571 s each on 16 vCPUs (AMD EPYC, Intel Xeon)."]}